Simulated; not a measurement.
{"material": "amorphous GeO₂", "defect": "interstitial Li", "method": "These results are calculated by density functional theory, in the hybrid HSE06 unless a key names another functional. The film is modelled by 6 periodic cells, with no surface, which were chosen from 11 for a low energy and a wide gap. First the learned potential PET-MAD-S 1.6 quenched them from the melt at about 60 K/ps, with springs to keep hot anions from pairing. r²SCAN then aged each by keeping whichever of over 100 local disturbances lowered it, and r²SCAN+rVV10 relaxed it to zero stress. Plain r²SCAN then relaxed its atoms once more. Each site is a random hollow of a cell. The film only relaxes about the defect, and isn't melted or annealed with it, so an impurity that was there during growth may be bonded otherwise. The search can move the defect by a bond or more, and to another place at each charge. Our plane-wave PAW DFT code relaxed each charge at fixed volume and spin, first in r²SCAN (500 eV) from distorted starts and from the neighbouring charges' structures, and then in HSE06 (450 eV) from the best of those, at the k-point (¼, ¼, ¼), with Γ too for the band edges. Spin–orbit coupling and zero-point motion are left out. Charged cells have Kumagai and Oba's correction, and vertical levels that of Gake et al., both in our own code, with the film's dielectric constants from perturbation theory in r²SCAN, at Γ in one to three of its cells.", "known_error": "In our tests, mostly on vacancies, H and main-group guests in oxides and nitrides, a site's thermodynamic level in HSE06 moved by 0.05 eV in VASP at the same structures (root mean square), by 0.2 in a cell four times as large, and by 0.2 with 60% more starts, which moved a mean of six sites by 0.1. Most hardly moved, and a few by 1 eV or more. Those starts moved HSE06's vertical levels by 0.4 eV, and formation energies in both HSE06 and r²SCAN by 0.2, apart from two sites in Si₃N₄. Where we compared them, HSE06's gaps of such cells lay from about 1.5 eV under measured ones (SiO₂ and AlN) to about 1 over (Nb₂O₅), so whether a level near an edge is in a real film's gap isn't settled.", "check_against_measurements": "In HSE06, eleven vertical levels in amorphous oxides were 0.9 eV from measured absorption, photoemission and detrapping energies (root mean square), which misses our bar of 0.6, though an absorption also has the attraction that these leave out. The error in a change was 1.2 eV, against 2.1 for predicting none. HSE06's thermodynamic levels in two silicate glasses failed against redox potentials in melts: under 80% of pairs were in order, and changes were worse than predicting none. A melt compensates each charge and these cells don't, and the errors follow the defect's charge, by about 1 eV for each unit.", "definitions": "A level is the Fermi level at which two relaxed charges are equal in energy, whatever barrier lies between them. A vertical level keeps the atoms of its first charge, and has no attraction between electron and hole. Each method's edges are its own highest filled and lowest empty levels of the same cell with nothing added. They can be tail states, and they and the film's own traps can lie on the miscoordinated atoms that a fast quench leaves. U is the level at which a charge gains an electron less that at which it loses one. It is given only at sites where every carrier is on or beside the defect, and the spin on the Li changes in both steps with no bond between anions made or broken, so its mean needn't be the difference of the mean levels. A carrier counts as spread if under about half of it lies in a sphere of 15 atoms' volume. So small a cell can't hold a shallow, hydrogen-like state. A state with no unpaired electron is spin-restricted. Each method has its own state of each charge, which is the lowest that it found, except that one with a spread carrier has to be 0.7 eV lower to count, and one with a carrier trapped elsewhere 0.5 eV. Charges that weren't tried can be lower, as the film itself can trap further carriers. A bond is any contact within 0.45 Å of the covalent radii's sum that no third atom bridges at over 80°. Formation energies have the Fermi level at the method's own valence edge, and exchange atoms with bcc Li. They leave out what the glass itself gained, where undoing the defect shows a gain. If the Li held all the change, its formal valence would be the charge. An atom's spin or share is that in its Voronoi cell.", "charges_tried": ["+1", "0"], "site": "2 of 6", "place_angstrom": [2.21, 5.47, 1.14], "the_host_cells_atoms_by_number_of_bonds_in_r2scan": {"Ge": {"4": 36}, "O": {"2": 72}}, "structure_before_relaxing_made_from_the_r2scan_host": {"lattice_angstrom": [[11.994, -0.055, -0.457], [-0.064, 13.009, -0.021], [-0.457, 0.013, 11.754]], "positions_angstrom": {"Ge1": [7.3, 2.34, 7.74], "Ge2": [1.09, 11.44, 0.11], "Ge3": [5.47, 3.15, 1.85], "Ge4": [3.83, 7.28, 7.82], "Ge5": [9.53, 8.63, 2.75], "Ge6": [8.11, 8.25, 7.25], "Ge7": [3.83, 7.45, 4.79], "Ge8": [6.72, 4.62, 4.1], "Ge9": [0.98, 6.2, 7.11], "Ge10": [3.81, 0.71, 3.23], "Ge11": [1.48, 1.6, 10.77], "Ge12": [1.47, 12.85, 5.11], "Ge13": [7.43, 9.04, 10.18], "Ge14": [3.12, 9.73, 11.31], "Ge15": [3.67, 4.79, 3.41], "Ge16": [11.74, 3.31, 0.39], "Ge17": [9.01, 2.86, 5.45], "Ge18": [10.55, 12.72, -0.31], "Ge19": [7.4, 6.18, 11.47], "Ge20": [8.37, 11.04, 0.94], "Ge21": [4.8, 7.33, 10.65], "Ge22": [1.98, 1.33, 7.74], "Ge23": [4.63, 1.23, 11.28], "Ge24": [10.37, 5.74, 1.64], "Ge25": [10.98, 8.35, 5.73], "Ge26": [3.99, 10.48, 8.29], "Ge27": [5.05, 0.28, 8.36], "Ge28": [9.55, 2.2, 9.81], "Ge29": [11.16, 3.31, 3.51], "Ge30": [7.72, 5.34, 8.5], "Ge31": [1.89, 3.65, 5.6], "Ge32": [5.19, 11.58, 1.57], "Ge33": [1.78, 9.92, 6.02], "Ge34": [0.87, 13.34, 2.28], "Ge35": [10.55, 4.41, 7.74], "Ge36": [6.94, 7.78, 4.35], "O37": [7.86, 2.24, 9.4], "O38": [2.5, 1.13, 2.12], "O39": [5.7, 6.48, 11.89], "O40": [-1.41, 2.97, 9.07], "O41": [10.24, 8.97, 4.3], "O42": [6.8, 4.12, 2.42], "O43": [7.4, 3.29, 4.96], "O44": [4.49, 12.12, 3.08], "O45": [7.03, 4.07, 7.52], "O46": [4.67, 12.85, 0.51], "O47": [6.0, 2.44, 0.37], "O48": [1.86, 9.96, -0.32], "O49": [9.89, 4.22, 6.12], "O50": [8.22, 7.65, 10.91], "O51": [9.85, 2.27, 4.05], "O52": [0.22, 9.52, 6.7], "O53": [3.33, 0.41, 8.34], "O54": [7.82, 8.27, 2.91], "O55": [1.02, 1.81, 9.09], "O56": [7.39, 8.74, 5.74], "O57": [11.37, 11.22, -0.68], "O58": [2.59, 8.61, 5.21], "O59": [0.21, 3.27, 5.37], "O60": [2.58, 3.56, 4.01], "O61": [3.15, 2.06, 10.89], "O62": [9.46, 5.46, 8.6], "O63": [4.46, 10.11, 1.01], "O64": [5.26, 8.08, 3.99], "O65": [5.27, 11.62, 7.91], "O66": [11.98, 2.78, 2.06], "O67": [4.09, 4.27, 1.8], "O68": [0.99, 0.32, 6.7], "O69": [3.06, 6.42, 3.59], "O70": [5.6, 0.65, 9.97], "O71": [11.61, 5.08, 0.57], "O72": [0.65, 2.89, 11.63], "O73": [2.58, 10.77, 7.31], "O74": [4.51, 8.89, 7.85], "O75": [4.41, 6.71, 6.28], "O76": [2.59, 2.71, 6.87], "O77": [0.31, 13.44, 3.92], "O78": [5.04, 4.74, 4.51], "O79": [6.9, 11.31, 1.81], "O80": [9.74, 2.93, 11.39], "O81": [2.06, 7.32, 7.94], "O82": [3.62, 10.73, 9.97], "O83": [7.93, 9.41, 8.55], "O84": [9.83, 8.08, 7.01], "O85": [5.72, 8.79, 10.31], "O86": [9.55, 10.11, 1.82], "O87": [4.5, 6.4, 9.18], "O88": [2.08, 5.3, 6.12], "O89": [3.26, 7.99, 11.12], "O90": [7.21, 6.86, 7.81], "O91": [7.19, 5.08, 10.13], "O92": [11.65, 13.74, 0.64], "O93": [10.46, 4.89, 3.18], "O94": [1.53, 11.14, 4.8], "O95": [1.25, 11.67, 1.85], "O96": [-2.0, 0.58, 10.39], "O97": [11.81, 6.82, 5.54], "O98": [8.61, 1.74, 6.73], "O99": [5.07, 1.9, 3.04], "O100": [8.75, 5.49, 1.02], "O101": [12.15, 5.08, 7.77], "O102": [1.73, 12.87, -0.7], "O103": [9.11, 12.6, 0.67], "O104": [3.1, 0.61, 4.83], "O105": [7.48, 6.12, 4.56], "O106": [7.74, 10.5, 11.05], "O107": [5.89, 1.41, 7.34], "O108": [10.54, 7.45, 1.95], "Li109": [2.21, 5.47, 1.14]}}, "gap_in_hse06_ev": 5.3, "gap_in_r2scan_ev": 4.03, "levels": [{"charges": "+1/0", "above_valence_edge_in_hse06_ev": 4.74, "below_conduction_edge_in_hse06_ev": 0.56, "above_valence_edge_in_r2scan_ev": 3.73, "notes_on_hse06": ["Here the spin changes on the atoms beside the Li, and hardly on the Li itself."]}], "vertical_levels": [{"from_charge": "0", "to_charge": "+1", "above_valence_edge_in_hse06_ev": 2.7, "below_conduction_edge_in_hse06_ev": 2.6}], "states_in_hse06": [{"charge": "+1", "unpaired_electrons": 0, "lowest_of_the_charges_tried_at_fermi_levels": "below 4.74 eV", "formation_energy_in_r2scan_ev": -5.16, "correction_included_in_hse06_ev": 0.35, "bonds_of_the_added_Li": "O at 1.90, O at 1.96, O at 1.99 Å", "unpaired_electrons_tried_in_either_method": [0], "starts": {"HSE06": 1, "r²SCAN": 7}, "largest_force_ev_per_angstrom": 0.024, "relaxed_positions_of_atoms_that_moved_over_0.15_angstrom": {"O61": [3.08, 2.08, 11.08], "Li109": [2.93, 3.6, 0.42]}}, {"charge": "0", "unpaired_electrons": 1, "carriers": "on or beside the defect", "lowest_of_the_charges_tried_at_fermi_levels": "above 4.74 eV", "formation_energy_in_r2scan_ev": -1.43, "bonds_of_the_added_Li": "O at 1.82, O at 1.96, O at 1.97 Å", "atoms_with_most_spin": [{"atom": "Ge11", "spin": 0.44, "from_the_added_atom_angstrom": 2.8, "bonds": "O at 1.78, O at 1.86, O at 1.86, O at 2.17 Å"}, {"atom": "O72", "spin": 0.16, "from_the_added_atom_angstrom": 1.8, "bonds": "Ge at 1.71, Li at 1.82, Ge at 2.17 Å"}, {"atom": "O102", "spin": 0.15, "from_the_added_atom_angstrom": 4.4, "bonds": "Ge at 1.74, Ge at 1.86 Å"}], "unpaired_electrons_tried_in_either_method": [1], "starts": {"HSE06": 1, "r²SCAN": 13}, "largest_force_ev_per_angstrom": 0.028, "relaxed_positions_of_atoms_that_moved_over_0.15_angstrom": {"Ge5": [9.52, 8.8, 2.87], "Ge11": [1.28, 1.44, 10.79], "Ge16": [11.77, 3.6, 0.35], "Ge24": [10.32, 5.9, 1.74], "O41": [10.22, 9.11, 4.42], "O48": [1.82, 9.79, -0.24], "O54": [7.81, 8.43, 3.01], "O61": [3.02, 2.04, 11.02], "O66": [11.89, 2.93, 1.99], "O71": [11.53, 5.34, 0.62], "O72": [0.76, 3.35, 11.68], "O80": [9.84, 3.07, 11.32], "O82": [3.53, 10.6, 9.96], "O86": [9.55, 10.25, 1.93], "O100": [8.7, 5.61, 1.14], "O102": [1.87, 12.59, -0.93], "O108": [10.49, 7.59, 2.07], "Li109": [2.98, 3.65, 0.26]}}]}